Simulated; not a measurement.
{"formula": "NaBr", "space_group": "Fm-3m", "property": "relaxed structure and ground state", "method": {"name": "r²SCAN0", "program": "dft", "in_general": "The crystal is relaxed with density functional theory in a plane-wave PAW code, using r²SCAN0, a hybrid of r²SCAN with a quarter of exact exchange, with spin. DFT starts from a learned potential's guess (PET-MAD or PET-OMat) where that lies near the starting structure, and from the starting structure too where the guess goes far. A few collinear magnetic orders are tried wherever a moment survives, and the relaxation keeps the starting symmetry unless such an order lowers it. All this is at 0 K, for perfectly ordered crystals, without zero-point energy, spin–orbit coupling, a Hubbard U or long-range dispersion forces. Here r²SCAN relaxes each crystal first and searches its magnetic orders. r²SCAN0 then relaxes it again on a coarser k-mesh, and its energy is corrected to the usual mesh by the change that r²SCAN shows between the two. In HSE06, where we tested it, that leaves an error of about 2 meV per atom in an insulator, and up to 20 in a metal. Where both functionals give a crystal no moments and a gap of over 0.15 eV, and r²SCAN shows that the coarser mesh displaces its structure, that is corrected in the same way."}, "structure": {"cell": {"a": 5.94}, "sites": [["Na", "4a", 0, 0, 0], ["Br", "4b", 0.5, 0.5, 0.5]], "relaxed_in": "r²SCAN0", "starting_structure": "a measured one from the Crystallography Open Database", "before_relaxation": {"space_group": "Fm-3m", "cell": {"a": 5.974}, "sites": [["Na", "4a", 0, 0, 0], ["Br", "4b", 0.5, 0.5, 0.5]]}}, "values": {"volume_Å3_per_atom": 26.2, "density_g_per_cm3": 3.26, "formation_energy_eV_per_atom": -1.87, "band_gap_eV": 6.57, "least_direct_gap_eV": 6.57, "magnetic_order": "none"}, "measured": ["Measured at 305 K: a = 5.974 Å (Deshpande, Acta Crystallographica, 1961; COD 9007464). The relaxed volume is 1.7% smaller."], "notes_on_the_results": {"notes": ["Relaxed NaBr: space group Fm-3m, 2 atoms in the primitive cell, 26.20 Å³ per atom, 3.26 g/cm³", "Neighbours: Na has 6 Br at 2.97 Å [NaBr₆ octahedron]. Br has 6 Na at 2.97 Å.", "Formation energy: −1.870 eV per atom, from bcc Na (space group Im-3m) and solid Br₂ (space group Cmce).", "Magnetism: no moments.", "r²SCAN had relaxed the crystal to 26.33 Å³ per atom.", "Band gap (r²SCAN0): 6.57 eV, direct, at Γ. On this structure r²SCAN's gap is 5.00 eV, and direct."]}, "run_times": {"this_calculation": ["r²SCAN single point, 4 runs (2 atoms): from 1 s (9×9×9 k-mesh) to 3 s (6×6×6 k-mesh, spin-polarised) on 4 vCPUs, summing to 7 s.", "r²SCAN relaxation (2 atoms, 6×6×6 k-mesh, 2 steps): 2 s on 4 vCPUs (Intel Xeon 6975P-C).", "r²SCAN0 relaxation (2 atoms, 4×4×4 k-mesh, 3 steps): 24 s on 16 vCPUs (Intel Xeon).", "r²SCAN single point with band energies, 2 runs (2 atoms, 6×6×6 k-mesh): 1 s (bands at 45 k-points) and 1 s (bands at 2 k-points) on 4 vCPUs (Intel Xeon).", "r²SCAN0 single point with band energies (2 atoms, 5×5×5 k-mesh, bands at 1 k-point): 3 s on 16 vCPUs (Intel Xeon).", "Together these used 7.9 vCPU-minutes."]}}